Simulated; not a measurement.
{"material": "amorphous Si₅₆Y₃₁B₁₃ oxide", "nominal_atomic_percent": {"B": 4.68, "O": 64.03, "Si": 20.14, "Y": 11.15}, "how_its_cells_were_made": "The learned potential PET-MAD-S 1.6 cooled 6 melts of about 100 atoms (starting temperature 3900 to 4300 K) at 110 to 120 K/ps, with its pressure corrected to DFT's, to 45% of their starting temperature, and then to 300 K in a few ps. VASP, in r²SCAN+rVV10 without spin, then relaxed each glass's atoms and volume at 0 K. Springs kept the hot anions from pairing. So fast a quench leaves more disorder than a real glass has, and the composition may really crystallise or unmix.", "cell": "Number 1 of 6. One cell's values scatter about the glass's.", "atoms_in_the_cell": {"B": 5, "O": 64, "Si": 20, "Y": 11}, "structure": {"method": "A learned potential's quench, last relaxed in r²SCAN+rVV10 by our DFT code.", "cubic_cell_side_angstrom": 10.929, "positions_angstrom": {"B": [[0.81, 6.79, 6.59], [5.26, 0.47, 5.78], [8.8, 0.99, 0.46], [10.04, 0.54, 2.68], [9.45, 0.84, 5.1]], "O": [[1.93, 9.18, 1.03], [9.67, 3.8, 1.64], [2.64, 1.35, 6.45], [3.29, 5.31, 3.82], [6.98, 8.03, 4.2], [1.19, 0.56, 9.67], [8.88, 0.64, 1.78], [9.85, 9.6, 8.52], [4.52, 10.87, 9.95], [5.48, 10.36, 1.69], [3.3, 9.49, 6.56], [10.08, 7.02, 3.25], [5.06, 5.9, 10.89], [6.86, 10.15, 10.38], [5.18, 1.41, 4.8], [5.87, 3.62, 9.38], [3.8, 7.9, 4.57], [4.77, 8.47, 10.87], [4.4, 3.54, 6.01], [8.54, 6.08, 1.4], [7.1, 4.06, 1.26], [1.87, 3.79, 6.58], [8.1, 7.44, 6.49], [1.14, 10.19, 7.56], [10.74, 7.55, 0.69], [9.61, 5.62, 7.59], [5.4, 10.1, 5.16], [0.69, 6.39, 5.3], [8.1, 1.16, 8.02], [7.04, 3.33, 6.82], [5.23, 0.64, 7.15], [2.55, 6.87, 0.14], [0.64, 4.28, 8.82], [0.72, 2.6, 0.5], [10.48, 0.68, 5.95], [10.73, 1.8, 2.94], [3.62, 3.42, 1.99], [0.08, 7.83, 7.07], [1.07, 8.39, 9.55], [5.29, 2.09, 0.54], [1.74, 7.22, 3.04], [8.43, 1.75, 5.42], [7.74, 1.83, 0.15], [6.53, 2.02, 2.78], [5.52, 7.84, 6.49], [2.68, 2.73, 4.24], [6.25, 5.62, 5.46], [1.13, 4.11, 2.65], [9.73, 3.0, 7.49], [4.24, 7.13, 2.14], [0.47, 8.93, 4.57], [9.53, 0.45, 10.42], [2.39, 0.78, 1.14], [8.55, 7.32, 9.36], [9.29, 0.09, 3.94], [8.55, 8.65, 1.66], [9.02, 4.22, 9.75], [8.05, 4.49, 3.68], [0.08, 10.51, 2.18], [1.73, 6.25, 7.43], [7.0, 5.87, 8.21], [2.95, 2.25, 9.86], [3.35, 4.7, 8.65], [2.59, 10.63, 3.32]], "Si": [[2.97, 2.83, 5.87], [0.12, 3.04, 1.96], [1.33, 7.96, 0.16], [4.49, 8.82, 5.72], [6.76, 7.16, 5.56], [2.66, 3.97, 3.16], [5.37, 9.97, 0.08], [8.29, 2.36, 6.96], [9.51, 7.36, 1.8], [1.79, 1.58, 10.74], [9.97, 4.32, 8.49], [0.49, 7.44, 4.08], [8.4, 4.61, 2.17], [0.34, 8.93, 8.2], [1.68, 10.47, 1.99], [4.16, 7.1, 0.53], [6.68, 2.46, 1.25], [8.38, 6.66, 7.87], [1.93, 4.72, 7.91], [3.28, 6.9, 3.42]], "Y": [[1.51, 10.56, 5.34], [8.79, 9.23, 10.37], [10.4, 0.79, 8.33], [7.29, 5.37, 10.28], [6.44, 3.44, 4.7], [3.13, 0.12, 8.24], [5.32, 4.8, 7.49], [4.1, 3.87, 10.67], [7.29, 9.82, 3.15], [4.29, 1.22, 2.64], [6.23, 1.37, 9.19]]}}, "density": {"method": "The volume that VASP's r²SCAN+rVV10 gave after the learned potential's quench.", "known_error": "It was 4% from the measured density (root mean square) in 45 oxide glasses and dense films.", "g_per_cm3": 3.33}, "thermal_conductivity": {"method": "Calculated by the harmonic theory of Allen and Feldman, in r²SCAN+rVV10 without spin, by our plane-wave PAW DFT code. That relaxed the cell's atoms again at its volume, to 0.003 eV/Å, and found its force constants by perturbation theory, at 500 eV and Γ. They were interpolated to 4×4×4 wavevectors, with the long-ranged forces of the Born charges. A mode's diffusivity sums its couplings to the others by the heat flux, and we gave that sum's delta function a Gaussian's standard deviation of 1.4 meV, which is four spacings of the lower half of the modes. The modes have Bose–Einstein statistics, and the structure is frozen at every temperature. Anharmonicity, the long free paths of sound waves, any electrons' heat and a film's interfaces are left out.", "known_error": "It usually reads low, and it failed its check on films. For about 55 bulk oxide glasses at room temperature, it gave a median 0.8 of the measured value, and 0.65 to 1.1 for eight in ten. About a quarter of those were measured as diffusivities, which we multiplied by our own heat capacities. For 19 oxide and nitride films the median was 0.8 too, but that range was 0.5 to 1.6, and it predicted the changes between one laboratory's films no better than assuming none. In–Zn and In–Ga–Zn oxides read 0.45 to 0.75, and no oxide of Hf or Zr could be checked. Other temperatures are nearly unchecked, and the cold values can be much lower still, as Si₃N₄'s was at 100 K.", "at_300_k_w_per_m_k": 0.769, "along_x_y_and_z_at_300_k_w_per_m_k": [0.703, 0.802, 0.801], "by_temperature_w_per_m_k": {"100 K": 0.409, "150 K": 0.551, "200 K": 0.648, "250 K": 0.717, "300 K": 0.769, "400 K": 0.84, "500 K": 0.885, "600 K": 0.914}}, "dielectric_response": {"method": "Perturbation theory in r²SCAN+rVV10 by our DFT code, on a shifted 2×2×2 mesh, with the ions' part from the harmonic modes at Γ. One soft mode can dominate that part in a cell.", "known_error": "These weren't themselves checked against measurements. In 356 oxide cells both constants were a median 2% above those of a method in VASP, whose static constant erred by about 25% against measured oxides. That one was 1.6 to 1.8 times too high for five of nine films with much La or Zr, and only 0.4 to 0.6 of the four highest measured constants, those of Nb₂O₅, SrTa₂O₆, LaLuO₃ and a bismuth borate.", "electronic_dielectric_constant": 2.77, "static_dielectric_constant": 7.46, "mean_born_charges_e": {"B": 2.34, "O": -1.84, "Si": 3.3, "Y": 3.63}}, "run_times": ["r²SCAN+rVV10 relaxation, perturbation theory with a field and Allen–Feldman sums in our DFT code (100 atoms): 441 s on 16 vCPUs (AMD EPYC)."]}